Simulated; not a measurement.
{"material": "amorphous Si₆₇H₃₃ at 1.923 g/cm³", "family": "covalent amorphous films", "design": {"base": "Si", "second": "H", "second_percent": 33, "third": null, "third_percent": 0, "fourth": null, "fourth_percent": 0, "packing": 89}, "nominal_atomic_percent": {"H": 33.0, "Si": 67.0}, "method": "One cell of this glass, which learned potentials quenched from the melt and DFT then relaxed. One cell's values scatter about the glass's. Springs hindered gas molecules from forming while it was hot, and where there is Si they also hinder any O from bonding to C or H. The density is an input. So fast a quench leaves far more dangling bonds than a real film has, and the composition may really crystallise or unmix. VASP then calculated the cells in r²SCAN+rVV10 at one k-point, without spin. A cell counts as relaxed if no force is over 0.15 eV/Å. A learned potential proposes how the ions follow a strain or a field, and directions in which it slides are pinned. That can leave one cell's modulus a fifth too high. The moduli are Voigt's averages, an upper bound. Neighbours are counted within 0.4 Å of the sum of their covalent radii but not across four-membered rings, and their means are over the atoms other than hydrogen. The mean bond length averages each kind of bond's median, and leaves out bonds to hydrogen. The formation energy is from the elements' crystals and molecules, whose runs had their own cutoff and k-meshes, with no correction. The electrons' responses are plain r²SCAN's. The spectrum is of independent electrons on a finer mesh, with the empty bands raised by HSE06's shift. The index is at 633 nm, from ε∞ in a finite field, with that spectrum's dispersion. A defect's absorption can pull a cell's index below √ε∞.", "check_against_measurements": {"summary": "Against measurements on deposited films, at their measured densities, this method's mean error, and its root-mean-square error in a change, were: Young's modulus 15% high and 31% (9 cases, and 4 with no value); index 31% high and 76% (10 cases, and 7 with no value); dielectric constant κ 4% low and 23% (13 cases, and 1 with no value). Over amorphous materials of all sorts, they were 1% high and 2% for 50 bond lengths, and 1% high and 13% for 53 coordination numbers. The index did no better than predicting no change. No formation energy or thermal conductivity was compared.", "properties": {"Young's modulus": {"bar": "missed, with an error in a change of 31%, against a bar of 22% and 143% for predicting no change", "least_change_taken_as_resolved": "37%"}, "dielectric constant κ": {"bar": "missed, with an error in a change of 23%, against a bar of 15% and 40% for predicting no change", "least_change_taken_as_resolved": "27%"}, "mean bond length": {"bar": "missed, with an error in a change of 2.7% among films, against a bar of 2% and 22% for predicting no change", "least_change_taken_as_resolved": "4%"}, "mean coordination number": {"bar": "missed, with an error in a change of 13% (15% among films), against a bar of 10% and 69% for predicting no change", "least_change_taken_as_resolved": "17%"}}, "failed": {"refractive index": "an error in a change of 76%, against a bar of 3.5% and 18% for predicting no change"}}, "atoms_in_the_cell": {"H": 44, "Si": 88}, "density_g_per_cm3": 1.923, "youngs_modulus_gpa": 64.813, "mean_coordination": 3.977, "mean_bond_length_angstrom": 2.351, "formation_energy_ev_per_atom": 0.196, "pressure_gpa": 0.529, "bulk_modulus_gpa": 44.707, "shear_modulus_gpa": 25.752, "electronic_dielectric_constant": 9.589, "hse06_gap_between_levels_at_gamma_ev": 0.939, "failures": [], "structure_from_the_learned_potential": {"cubic_cell_side_angstrom": 12.951, "positions_angstrom": {"H": [[2.088, 1.158, 2.293], [10.998, 4.177, 2.325], [4.357, 1.958, 12.613], [2.569, 8.001, 2.289], [10.119, 9.714, 2.805], [8.906, 2.114, 11.718], [2.472, 9.101, 9.2], [3.868, 12.442, 12.043], [8.717, 0.747, 1.936], [6.259, 11.561, 4.485], [10.343, 2.891, 0.469], [6.444, 1.478, 2.166], [9.733, 10.342, 11.637], [10.692, 0.407, 0.943], [6.534, 9.979, 8.193], [3.401, 10.67, 8.798], [0.729, 4.097, 3.436], [11.459, 11.388, 10.288], [8.563, 10.74, 1.356], [11.566, 7.325, 1.656], [8.1, 7.814, 4.452], [0.123, 0.283, 0.936], [1.435, 7.237, 0.416], [11.248, 0.839, 5.263], [0.42, 12.342, 4.059], [2.397, 11.956, 0.861], [8.104, 11.759, 11.83], [12.351, 1.514, 7.063], [4.369, 8.228, 9.273], [12.372, 10.5, 0.554], [1.721, 0.038, 7.843], [3.868, 9.052, 11.96], [1.908, 6.162, 3.643], [0.117, 8.445, 11.442], [10.307, 1.279, 10.707], [6.976, 11.829, 2.089], [2.235, 1.28, 0.382], [3.824, 7.1, 0.299], [9.991, 6.257, 3.069], [1.518, 0.167, 10.59], [0.023, 2.505, 12.645], [12.031, 1.923, 2.315], [10.166, 3.453, 10.394], [9.922, 1.057, 3.347]], "Si": [[3.749, 5.17, 9.298], [10.811, 11.768, 8.998], [2.966, 1.74, 3.338], [6.151, 7.334, 6.942], [3.27, 2.582, 6.852], [8.467, 8.576, 9.46], [4.518, 6.804, 5.312], [6.041, 6.487, 1.693], [5.182, 12.8, 7.673], [6.859, 3.384, 7.976], [5.997, 0.875, 5.619], [2.379, 7.231, 6.476], [8.482, 7.174, 7.507], [2.906, 2.273, 12.462], [2.237, 10.811, 5.792], [6.834, 7.25, 10.624], [3.836, 3.796, 2.514], [2.182, 1.482, 10.35], [1.76, 7.895, 8.723], [6.972, 10.459, 5.181], [10.282, 7.154, 5.99], [12.266, 11.127, 7.276], [8.677, 4.848, 7.912], [8.718, 10.787, 8.498], [4.688, 0.253, 3.732], [11.703, 8.657, 4.879], [11.56, 6.118, 9.844], [2.118, 6.279, 10.502], [0.261, 3.753, 4.811], [3.271, 11.393, 3.861], [6.628, 7.991, 12.843], [2.333, 4.306, 0.678], [5.17, 11.909, 12.526], [0.792, 3.063, 9.354], [4.347, 9.892, 2.187], [11.944, 8.35, 10.454], [6.996, 12.618, 11.316], [10.815, 3.754, 4.854], [2.144, 4.254, 7.887], [0.874, 5.447, 6.392], [5.187, 3.366, 9.65], [11.867, 2.375, 8.192], [5.557, 4.294, 0.952], [7.306, 8.799, 3.659], [8.882, 11.281, 6.158], [8.198, 1.406, 8.219], [11.023, 10.846, 5.288], [2.566, 6.483, 12.76], [10.9, 4.225, 0.839], [5.771, 9.595, 6.969], [12.905, 10.221, 1.926], [10.053, 1.562, 4.732], [0.308, 4.835, 10.741], [5.153, 6.989, 9.025], [7.24, 5.359, 3.556], [10.3, 1.075, 9.238], [3.965, 1.507, 8.821], [9.635, 4.788, 10.001], [10.748, 4.124, 7.123], [8.331, 0.635, 6.009], [7.738, 1.751, 1.481], [9.019, 5.563, 0.435], [8.949, 7.931, 0.313], [7.892, 5.292, 11.359], [7.743, 4.046, 1.782], [1.649, 1.798, 5.325], [7.099, 12.448, 8.99], [5.514, 12.002, 1.903], [5.134, 7.962, 3.265], [9.5, 5.658, 4.345], [11.883, 6.248, 7.466], [12.11, 11.848, 3.429], [6.238, 3.658, 11.708], [9.892, 8.895, 11.317], [5.119, 4.714, 4.403], [0.094, 3.98, 12.908], [1.556, 7.557, 3.274], [2.193, 10.91, 1.903], [11.89, 0.543, 1.796], [12.56, 8.768, 8.193], [3.902, 10.856, 7.412], [12.354, 8.087, 2.674], [8.869, 9.46, 2.041], [1.029, 12.673, 6.554], [4.934, 9.609, 12.849], [1.15, 8.781, 5.265], [7.529, 1.769, 12.142], [5.416, 3.088, 6.072]]}}, "structure_relaxed_by_dft": {"cubic_cell_side_angstrom": 12.951, "positions_angstrom": {"H": [[2.107, 1.176, 2.249], [10.994, 4.177, 2.303], [4.365, 1.976, 12.602], [2.552, 7.991, 2.288], [10.141, 9.622, 2.844], [8.901, 2.187, 11.663], [2.438, 9.121, 9.224], [3.886, 12.476, 12.101], [8.768, 0.763, 1.911], [6.218, 11.549, 4.569], [10.336, 2.866, 0.431], [6.457, 1.416, 2.114], [9.691, 10.312, 11.667], [10.717, 0.4, 0.941], [6.484, 9.948, 8.292], [3.38, 10.688, 8.8], [0.759, 4.131, 3.383], [11.44, 11.4, 10.311], [8.594, 10.724, 1.405], [11.525, 7.32, 1.678], [8.057, 7.815, 4.51], [0.161, 0.269, 0.94], [1.452, 7.271, 0.41], [11.264, 0.84, 5.302], [0.436, 12.33, 4.073], [2.425, 11.889, 0.842], [8.116, 11.798, 11.824], [12.387, 1.414, 7.099], [4.357, 8.262, 9.268], [12.39, 10.447, 0.581], [1.786, 0.091, 7.818], [3.88, 9.088, 11.905], [1.955, 6.149, 3.66], [0.145, 8.407, 11.459], [10.284, 1.251, 10.732], [6.977, 11.734, 2.154], [2.221, 1.29, 0.358], [3.858, 7.108, 0.221], [9.968, 6.28, 3.059], [1.512, 0.175, 10.569], [0.054, 2.483, 12.621], [12.048, 1.922, 2.328], [10.191, 3.473, 10.38], [9.923, 0.988, 3.364]], "Si": [[3.731, 5.189, 9.274], [10.809, 11.765, 9.007], [2.959, 1.782, 3.304], [6.163, 7.318, 6.963], [3.281, 2.598, 6.812], [8.493, 8.563, 9.459], [4.514, 6.808, 5.344], [6.001, 6.501, 1.713], [5.174, 12.805, 7.651], [6.846, 3.394, 7.975], [6.012, 0.889, 5.609], [2.376, 7.232, 6.509], [8.507, 7.146, 7.509], [2.908, 2.286, 12.445], [2.227, 10.813, 5.791], [6.819, 7.273, 10.622], [3.82, 3.837, 2.492], [2.179, 1.493, 10.335], [1.702, 7.932, 8.731], [6.967, 10.459, 5.246], [10.317, 7.144, 6.017], [12.31, 11.15, 7.304], [8.693, 4.807, 7.886], [8.721, 10.788, 8.515], [4.715, 0.319, 3.704], [11.721, 8.649, 4.922], [11.551, 6.145, 9.832], [2.098, 6.29, 10.478], [0.266, 3.783, 4.754], [3.152, 11.591, 3.875], [6.601, 7.967, 12.854], [2.32, 4.332, 0.645], [5.195, 11.94, 12.563], [0.789, 3.079, 9.333], [4.318, 9.87, 2.136], [11.974, 8.365, 10.463], [6.998, 12.652, 11.308], [10.815, 3.742, 4.81], [2.143, 4.259, 7.85], [0.857, 5.45, 6.375], [5.162, 3.379, 9.633], [11.876, 2.329, 8.179], [5.566, 4.294, 0.945], [7.294, 8.812, 3.697], [8.9, 11.283, 6.181], [8.188, 1.414, 8.227], [11.047, 10.855, 5.308], [2.57, 6.508, 12.727], [10.899, 4.197, 0.814], [5.774, 9.575, 7.032], [12.9, 10.182, 1.966], [10.077, 1.549, 4.724], [0.286, 4.845, 10.732], [5.133, 7.008, 9.029], [7.251, 5.402, 3.527], [10.287, 1.07, 9.256], [3.946, 1.513, 8.789], [9.63, 4.804, 9.993], [10.742, 4.038, 7.086], [8.35, 0.643, 6.016], [7.762, 1.745, 1.459], [9.016, 5.529, 0.421], [8.939, 7.895, 0.328], [7.88, 5.301, 11.344], [7.741, 4.031, 1.786], [1.648, 1.825, 5.29], [7.085, 12.443, 8.979], [5.521, 11.953, 1.952], [5.117, 7.999, 3.298], [9.498, 5.676, 4.349], [11.835, 6.095, 7.464], [12.122, 11.844, 3.437], [6.21, 3.673, 11.692], [9.908, 8.867, 11.335], [5.128, 4.743, 4.392], [0.092, 3.961, 12.89], [1.555, 7.534, 3.283], [2.182, 10.896, 1.928], [11.921, 0.537, 1.797], [12.48, 8.805, 8.17], [3.897, 10.846, 7.413], [12.336, 8.039, 2.711], [8.877, 9.423, 2.071], [1.034, 12.725, 6.554], [4.937, 9.627, 12.817], [1.165, 8.782, 5.269], [7.541, 1.805, 12.116], [5.433, 3.105, 6.048]]}}, "run_times": ["melt and quenches on learned NEPs in LAMMPS, and an anneal on PET-MAD-S 1.6, 6 runs (128 to 132 atoms): 3,082 to 5,612 s each on 4 vCPUs (AMD EPYC, Intel Xeon).", "r²SCAN+rVV10 relaxation in VASP, 6 runs (128 to 132 atoms): 318 to 995 s each on 16 vCPUs (AMD EPYC, Intel Xeon).", "r²SCAN response to a field in VASP, with no result, 2 runs: 39 to 63 s each on 16 vCPUs (Intel Xeon).", "r²SCAN+rVV10 elastic constants in VASP, 6 runs (128 to 132 atoms): 532 to 954 s each on 16 vCPUs (AMD EPYC, Intel Xeon).", "HSE06 levels in VASP, 4 runs (128 to 132 atoms): 64 to 114 s each on 16 vCPUs (AMD EPYC, Intel Xeon).", "r²SCAN optical spectrum in VASP, 4 runs (128 to 132 atoms): 287 to 636 s each on 16 vCPUs (AMD EPYC).", "r²SCAN response to a field in VASP, 2 runs (128 to 132 atoms): 1,440 to 1,576 s each on 16 vCPUs (AMD EPYC).", "r²SCAN+rVV10 force constants in VASP, 2 runs (128 to 132 atoms): 620 to 647 s each on 16 vCPUs (AMD EPYC)."]}